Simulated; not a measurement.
{"formula": "La6AuAs5", "space_group": "C2/m", "property": "relaxed structure and formation energy", "method": {"name": "r²SCAN+rVV10", "program": "dft"}, "notes": ["A learned potential took the relaxation's first steps, and DFT finished it. No distortion of lower symmetry was looked for, except any that an order of spins or orbitals brings, so the crystal may be unstable against one.", "The values with spin–orbit coupling rest on a further run, with no atom moved. All the others leave it out.", "The hull is built from a list of measured and predicted phases of these elements, in the same method. Most of those were relaxed by a learned potential and then loosely by DFT, which in a few left the potential's cell as it was.", "In our tests the cohesive energies of 22 transition metals missed by 0.4 eV per atom on average, and a compound carries its elements' errors in proportion.", "The states at the Fermi level are averaged over about 0.1 eV.", "A label such as La1 counts that element's sites, in the structure's order.", "The formation energy is relative to double hcp La, fcc Au and grey As.", "Our list of phases has no other structure of this formula, so none was compared."], "structure": {"cell": {"a": 7.559, "b": 13.072, "c": 7.567, "beta": 109.36}, "sites": [["La", "4i", 0.2596, 0, 0.7421], ["La", "8j", 0.2412, 0.3269, 0.7448], ["Au", "2a", 0, 0, 0], ["As", "2d", 0, 0.5, 0.5], ["As", "4g", 0, 0.3332, 0], ["As", "4h", 0, 0.1654, 0.5]], "relaxed_in": "r²SCAN+rVV10", "before_relaxation": {"source": "a calculated one from the Alexandria database", "space_group": "C2/m", "cell": {"a": 7.588, "b": 13.126, "c": 7.593, "beta": 109.35}, "sites": [["La", "4i", 0.2603, 0, 0.7418], ["La", "8j", 0.2403, 0.3264, 0.7441], ["Au", "2a", 0, 0, 0], ["As", "2d", 0, 0.5, 0.5], ["As", "4g", 0, 0.3331, 0], ["As", "4h", 0, 0.1648, 0.5]]}}, "values": {"formation_energy_eV_per_atom": -1.63, "energy_above_hull_meV_per_atom": 43, "cohesive_energy_eV_per_atom": 5.34, "band_gap_eV": 0.0, "states_at_fermi_level_per_eV_per_atom": 0.48, "unenhanced_sommerfeld_coefficient_mJ_per_K2_per_mol_of_atoms": 1.13, "density_g_per_cm3": 6.61, "volume_Å3_per_atom": 29.39, "magnetic_order": "none", "formation_energy_with_spin_orbit_eV_per_atom": -1.631, "band_gap_with_spin_orbit_eV": 0.0, "states_at_fermi_level_with_spin_orbit_per_eV_per_atom": 0.43, "dimensions_of_bonding": 3, "is_polar": false, "nearest_neighbours_Å": {"La–As": 2.98, "La–Au": 3.19}, "neighbours": {"La1": "5 As (1 at 2.98 and 4 at 3.08 Å) and 1 Au at 3.19 Å", "La2": "5 As at 3.00 to 3.11 Å and 1 Au at 3.19 Å", "Au": "6 La at 3.19 Å [octahedron]", "As1": "6 La (2 at 2.98 and 4 at 3.10 Å)", "As2": "6 La (2 at 3.06, 2 at 3.07 and 2 at 3.08 Å)", "As3": "6 La (2 at 3.00, 2 at 3.08 and 2 at 3.11 Å)"}, "lowest_mixture_of_other_formulas": [{"formula": "LaAs", "space_group": "Fm-3m", "share_of_atoms": 0.833, "formation_energy_eV_per_atom": -1.834, "structure_is_from": "the Materials Project"}, {"formula": "LaAu", "space_group": "Cmcm", "share_of_atoms": 0.167, "formation_energy_eV_per_atom": -0.87, "structure_is_from": "the Materials Project"}], "energy_above_that_mixture_meV_per_atom": 43}, "notes_on_the_results": {"notes": ["Through its 5 As, each La shares edges with 8 La, and corners with 9 La (La–As–La 94 to 180°). That count leaves out Au.", "The relaxed crystal is itself among the listed phases, one from Alexandria.", "No lower state came from starting with parallel spins."], "on_the_method": {"known_error": "On compounds with a large volume per atom in our tests, it missed measured formation enthalpies by 0.06 eV per atom and volumes by 1.7% on average. Its competing phases and elements may have used any of our builds. Put on one zero, their energies agreed within 0.13 meV per atom in nine of ten, but about one magnetic run in fifty ended in another state."}}, "run_times": {"relaxation_and_ground_state": ["The learned potential PET-MAD, first guess at the structure, which DFT may not use (12 atoms): 20 s on 4 vCPUs (AMD EPYC).", "r²SCAN+rVV10 single point (12 atoms, 3×3×3 k-mesh, spin-polarised): 21 s on 4 vCPUs (AMD EPYC).", "r²SCAN+rVV10 single point, 4 runs (12 atoms): from 9 s (96 k-points, light settings) to 18 s (256 k-points) on 16 vCPUs (AMD EPYC), summing to 56 s.", "r²SCAN+rVV10 relaxation (12 atoms, 5×5×5 k-mesh, 5 steps): 20 s on 16 vCPUs (AMD EPYC).", "r²SCAN+rVV10 single point with band energies (12 atoms, 135 k-points, bands at 189 k-points): 25 s on 16 vCPUs (AMD EPYC).", "r²SCAN+rVV10 single point with density of states (12 atoms, 63 k-points, 504-point k-mesh for the density of states): 21 s on 16 vCPUs (AMD EPYC).", "r²SCAN+rVV10+SOC single point with density of states (12 atoms, 63 k-points, 504-point k-mesh for the density of states): 81 s on 16 vCPUs (AMD EPYC).", "Together these used 57 vCPU-minutes."]}}